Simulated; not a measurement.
{"formula": "Tl3Mn2ScTe6", "space_group": "C2/m", "property": "Bader charges", "method": {"name": "r²SCAN+rVV10, with Bader's analysis of the density", "program": "our DFT code", "known_error": "In our tests on over 100 crystals, our DFT code's and VASP's mean charges of an element differed by 0.01 e in the median, and by about 0.3 e at most, in perchlorates, where our DFT code's match a calculation with all the electrons."}, "notes": ["A Bader charge is not an oxidation state: in a salt it's usually smaller, and in an alloy it also counts how the atoms share the space.", "Our own script averages the atoms' charges, and gives any maximum of the density on a bond between two like atoms of a non-metal or metalloid to those atoms.", "Electrons between the atoms, as in an electride, count as an atom's unless the density has a maximum there.", "The values leave out spin–orbit coupling.", "The remaining notes are on the crystal's structure and ground state.", "r²SCAN+rVV10 can give a metal moments that are too large, or that the real one lacks, and can choose the wrong order."], "structure": {"cell": {"a": 7.274, "b": 12.561, "c": 8.051, "beta": 107.18}, "sites": [["Tl", "2a", 0, 0, 0], ["Tl", "4g", 0, 0.34, 0], ["Mn", "4h", 0, 0.1683, 0.5], ["Sc", "2d", 0, 0.5, 0.5], ["Te", "4i", 0.2239, 0, 0.6984], ["Te", "8j", 0.2378, 0.3292, 0.7046]], "relaxed_in": "r²SCAN+rVV10", "starting_structure": "a calculated one from the Alexandria database"}, "values": {"mean_charges_e": {"Tl": 0.45, "Mn": 0.98, "Sc": 1.68, "Te": -0.83}, "mean_basin_volumes_Å3": {"Tl": 29.5, "Mn": 13.7, "Sc": 11.9, "Te": 37.2}}, "ground_state": {"method": "r²SCAN+rVV10", "program": "our DFT code", "energy_above_hull_meV_per_atom": 22, "magnetic_order": "ferromagnetic"}, "run_times": {"this_property": ["Our DFT code, r²SCAN+rVV10 single point with Bader charges (12 atoms, 294 k-points, spin-polarised): 96 s on 16 vCPUs (Intel Xeon)."]}}